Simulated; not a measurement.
{"formula": "OsAsS", "space_group": "P2_1/c", "property": "Mössbauer parameters", "of": {"nucleus": "189Os"}, "method": {"name": "r²SCAN", "program": "dft", "known_error": "These runs use's own PAW data, which differ from the ground state's."}, "notes": ["The parameters are for atoms at rest. Velocities are for the γ ray of 36.2 keV. The coupling is eQVzz, for the ground level's tabulated quadrupole moment Q of +860 mb (Stone, IAEA, INDC(NDS)-0833, 2021).", "The isomer shift is against a source of ¹⁸⁹Ir, from the density at the nucleus by a straight line that is fitted to the measured shifts of 5 sites. So few sites, none of them in an alloy, make the known error itself unsure, and three of them are complex ions, which we calculated in salts of our own choice. We haven't compared this nucleus's calculated couplings with measured ones.", "Spin–orbit coupling is left out, which can move the gradients at and beside Os. In our tests it moved some heavy elements' by next to nothing, and Bi's in Bi₂Se₃ by over half.", "The remaining notes are on the crystal's structure and ground state.", "The gap in r²SCAN is typically 20 to 30% too narrow, by our tests.", "With spin–orbit coupling a gap in r²SCAN is usually too narrow, so it needn't be nearer the real one than the gap without."], "structure": {"cell": {"a": 5.95, "b": 5.917, "c": 5.996, "beta": 111.15}, "sites": [["Os", "4e", 0.2166, 0.0053, 0.204], ["As", "4e", 0.3506, 0.6268, 0.1264], ["S", "4e", 0.1562, 0.1272, 0.8147]], "relaxed_in": "r²SCAN", "starting_structure": "a calculated one from the Materials Project"}, "values": {"sites": {"Os": {"isomer_shift_mm_per_s": 0.55, "quadrupole_coupling_mm_per_s": -11.85, "Vzz_1e21_V_per_m2": -16.6, "asymmetry": 0.08, "Vzz_axis": "along its bonds to As and S"}}}, "ground_state": {"method": "r²SCAN", "program": "dft", "energy_above_hull_meV_per_atom": 0, "magnetic_order": "none"}, "notes_on_the_results": {"notes": ["By Löwdin's projections in the DFT code, Os's d orbitals hold 7.09 electrons, and dxy + dx²−y² − (dxz + dyz)/2 − dz² is −0.28, with z along the axis of Vzz. These counts move charge from anions to cations, so they compare only between sites with like neighbours, and to about 0.03 electron. A positive imbalance makes Vzz more positive, but uneven p orbitals, which aren't counted, often outweigh it."]}, "run_times": {"this_property": ["r²SCAN single point with electric field gradients (12 atoms, 192 k-points): 34 s on 4 vCPUs (Intel Xeon).", "r²SCAN single point (12 atoms, 192 k-points): 67 s on 4 vCPUs (Intel Xeon).", "Together these used 6.7 vCPU-minutes."]}}